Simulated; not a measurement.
{"property": "XPS core-level shifts at a defect", "host": "α-Al₂O₃", "formula": "Al2O3", "space_group": "R-3c", "defect": "C on a site of O next to a vacancy of O", "symbol": "C_O–v_O(+2)", "charge": 2, "series": ["Core-level shifts of C in α-Al₂O₃", "Core-level shifts of the host's atoms around a guest on a site of O next to a vacancy of O in α-Al₂O₃"], "method": "Every value is calculated by DFT, and not measured, in the plane-wave PAW program VASP 6.6.1. The cell has 190 sites, on a lattice from r²SCAN in our DFT code, with one mean-value k-point, a cutoff of 410 eV and the PAW files Al_GW, C and O. The start is the lowest state of this charge in an earlier search of many sites, shapes and spins, in r²SCAN and HSE06. Its relaxation is in the meta-GGA r²SCAN, as a closed shell. That state's bonds, charges and core levels are used to choose at most three atoms, within 5.5 Å of the defect. On that structure, r²SCAN, the screened hybrid HSE06 and the GGA PBEsol give each one's binding energy as the difference of two total energies (ΔSCF), without and with a whole core hole. Its electron leaves the cell, the valence electrons relax, and the atoms and the other core electrons are held. The hole has no spin, and there is no spin–orbit coupling. Such an energy holds a constant of the PAW file, so only its shift is given, from a reference in the same supercell. Our own code aligns each cell with the perfect one by its far atoms' core levels, and takes out the potential of a charged defect's images, as Kumagai and Oba's point charges (Phys. Rev. B 89, 195205) in the crystal's calculated static permittivity. Bader charges are from critic2, with the smooth valence density summed in the whole density's basins, so they can differ from all-electron ones. The warm-ups start from neutral atoms' density, which in a charged cell draws a harmless warning from VASP's mixer (BRMIX).", "definitions": "A positive shift is to a higher binding energy. It's that between two peaks of one sample, with one Fermi level, in the limit of few defects. A defect that moves the Fermi level also moves all the peaks together, which isn't counted. A charged defect's own potential is counted, with no screening by free carriers or by a nearby defect of the other sign. The initial-state part is from the Kohn–Sham core level in the ground state, and the screening part is the rest, which is negative where the electrons screen the hole better than at the reference. The final state is the one that an SCF with a closed shell reached, and there are no satellites, widths or intensities. Few atoms lie beside a dilute defect, so a shift doesn't show that its peak could be seen. A small v is a vacancy.", "lab_check": "This method missed its lab check, whose mark was a mean miss of 25%. On 36 shifts of a host's atom with one or two known bonds changed, r²SCAN's mean miss was 0.63 eV, or 56% of the measured shifts' mean size (59% in HSE06 and 52% in PBEsol). Of the 34 that were measured at 0.3 eV or more, it gave 33 the right sign and 1 almost no shift, but it gave the smaller shift of Si–H in silicon the wrong sign. All are lines of O, C, Si, Ge or As, so no metal's line was checked, and none was measured at a lone defect in a bulk crystal. They are of the same bond at a surface, at an interface or in a film, where its strain, screening and charge differ. Our shift was too large in 13 of the 14 where our defect was charged (mostly O–H), and too small in 15 of the 22 where it was neutral. On 6 shifts between two forms of a guest, mostly in heavily doped or implanted samples, r²SCAN's mean miss was 2.55 eV (89%), with every sign right. Most of that miss is from two shifts in SiO₂ between forms of opposite charge, which it made about 2.5 times too large.", "known_error": "In our tests in r²SCAN, a cell about twice as large moved 35 shifts at 16 charged defects by a mean 0.02 eV (1.5% of their mean size) and at most 0.08, and 12 shifts at 6 neutral ones by a mean 0.04 eV (6%) and at most 0.15, at a deep defect in silicon. A cutoff of 600 eV with harder PAW files for the light elements moved 20 shifts by a mean 0.01 eV (0.7%). Like atoms' core levels in the perfect cells differ by up to 0.04 eV, and mostly by under 0.01, so a shift of under 0.1 eV means little. Searching 61 defects again, with three times the random moves, found a lower state at 7 of their 183 stable charges (4%).", "notes": ["In our tests on a few gas molecules, the frozen core of this PAW file for Al put two Al 2p shifts a mean 0.15 eV (12%) off all-electron ΔSCF's in PySCF."], "lines": [{"line": "C 1s", "atom": "C1", "which": "the defect's own C", "neighbours_in_r²SCAN": "1 O at 1.75 Å and 3 Al at 1.96 to 2.13 Å", "Bader_charge_in_r²SCAN_e": -1.71, "against": "the line of C_Al(+1) in the same crystal", "note": "With the hole in the reference the lowest empty level lies only 0.16 eV in r²SCAN and 0.14 eV in PBEsol above the highest filled one, at this k-point. So some charge may have fallen towards that hole, or another final state may lie close by, and this shift is less sure.", "shift_eV": {"r²SCAN": -7.32, "HSE06": -7.49, "PBEsol": -6.62}, "agreement_between_methods": "The three methods agree on the sign. They span 0.87 eV, or 12% of their mean size.", "parts_in_r²SCAN_eV": {"initial_state": -6.37, "screening": -0.95}, "alignment_and_images_included_in_r²SCAN_eV": 0.34, "reference_sites_in_r²SCAN": [{"neighbours": "3 O at 1.30 Å", "Bader_charge_e": 2.31}]}, {"line": "Al 2p", "atom": "Al5", "which": "the Al whose bonds the defect changes most, or one of several such, which is on or near a site of its own, 2.0 Å from the nearest part of the defect", "neighbours_in_r²SCAN": "4 O at 1.80 to 2.09 Å and 1 C at 1.96 Å", "Bader_charge_in_r²SCAN_e": 2.44, "against": "the line of Al in the perfect crystal", "shift_eV": {"r²SCAN": 0.13, "HSE06": 0.18, "PBEsol": 0.19}, "agreement_between_methods": "The three methods agree on the sign. They span 0.06 eV, or 36% of their mean size.", "parts_in_r²SCAN_eV": {"initial_state": 0.38, "screening": -0.25}, "alignment_and_images_included_in_r²SCAN_eV": 0.62, "reference_sites_in_r²SCAN": [{"neighbours": "6 O at 1.86 to 1.97 Å", "Bader_charge_e": 2.51}]}, {"line": "O 1s", "atom": "O2", "which": "the O whose bonds the defect changes most, or one of several such, which is on or near a site of its own, 1.7 Å from the nearest part of the defect", "neighbours_in_r²SCAN": "1 C at 1.75 Å and 4 Al at 1.85 to 2.24 Å", "Bader_charge_in_r²SCAN_e": -1.44, "against": "the line of O in the perfect crystal", "note": "With the hole the far atoms feel only part of the charge that they do of a hole in the perfect crystal (72% in PBEsol). So some charge may have fallen towards that hole, or another final state may lie close by, and this shift is less sure.", "shift_eV": {"r²SCAN": 1.78, "HSE06": 1.8, "PBEsol": 1.82}, "agreement_between_methods": "The three methods agree on the sign. They span 0.04 eV, or 2% of their mean size.", "parts_in_r²SCAN_eV": {"initial_state": 2.54, "screening": -0.76}, "alignment_and_images_included_in_r²SCAN_eV": 0.62, "reference_sites_in_r²SCAN": [{"neighbours": "4 Al at 1.86 to 1.97 Å", "Bader_charge_e": -1.67}]}], "structure_in_r²SCAN": {"shape": "One C lies between the sites, with 1 O at 1.75 Å and 3 Al at 1.96 to 2.13 Å. A 4-fold site of O is empty, 1.84 Å from the C. A 4-fold site of O is empty, 1.11 Å from the C. The two empty sites are 2.73 Å apart.", "largest_force_eV_per_Å": 0.02, "triplet_above_the_closed_shell_at_this_structure_and_k_point_eV": 2.78, "nearest_and_most_shifted_atoms": {"columns": "atom, x, y and z (Å from the defect's middle), Bader charge (e), and initial-state shift (eV; Al 2p, C 1s and O 1s) from its own site in the perfect crystal, or for one of the defect's own atoms from its reference", "rows": ["C1 -0.091 -0.433 0.096 -1.71 -6.37", "O2 -0.246 -1.821 -0.958 -1.44 +2.54", "Al3 -1.262 -0.600 1.771 +2.47 +0.41", "Al4 -1.214 -0.644 -2.000 +2.47 +1.25", "Al5 1.453 0.694 -0.333 +2.44 +0.38", "Al6 1.320 -2.032 0.160 +2.47 +0.90", "Al7 -1.188 2.200 0.321 +2.49 +1.02", "Al8 1.268 0.887 2.456 +2.49 +0.90", "Al9 -1.204 2.283 -2.549 +2.49 +0.87", "O10 -0.400 3.291 -1.106 -1.68 +1.16", "O11 -2.515 2.108 -1.130 -1.68 +1.05", "O12 0.504 1.957 1.035 -1.67 +1.12", "O13 2.678 0.754 1.043 -1.68 +1.12", "O14 -1.830 0.694 -3.225 -1.68 +1.14", "O15 -0.410 0.671 3.136 -1.67 +0.79", "O16 2.113 -0.752 -1.218 -1.68 +0.54"]}, "references": {"C_Al(+1)": "One C lies 0.86 Å from a 6-fold site of Al, with 3 O at 1.30 Å."}, "primitive_cell_Å": ["-4.7596 0.0000 0.0000", "2.3798 -4.1219 0.0000", "-2.3798 1.3740 4.3321"], "supercell_matrix": [[-2, -3, -1], [0, 2, -1], [3, 0, -1]], "nearest_image_Å": 12.7}, "run_times": ["r²SCAN relaxation in VASP, with core levels and a triplet's single point, 2 runs (189 to 190 atoms): 694 s each on 16 vCPUs (AMD EPYC, Intel Xeon).", "r²SCAN relaxation of the perfect cell in VASP, with core levels and Bader charges (190 atoms): 284 s on 16 vCPUs (AMD EPYC).", "r²SCAN single point in VASP, and its Bader charges in critic2, 3 runs (189 to 190 atoms): 224 to 266 s each on 16 vCPUs (AMD EPYC, Intel Xeon).", "r²SCAN single points without a core hole and with each, in VASP, from a semilocal warm-up, 4 runs (189 to 190 atoms): 305 to 816 s each on 16 vCPUs (AMD EPYC).", "HSE06 single point without a core hole, in VASP, from a semilocal warm-up, 3 runs (189 to 190 atoms): 979 to 1,255 s each on 16 vCPUs (AMD EPYC).", "HSE06 single point with a core hole, in VASP, from a semilocal warm-up, 6 runs (189 to 190 atoms): 652 to 1,529 s each on 16 vCPUs (AMD EPYC, Intel Xeon).", "PBEsol single points without a core hole and with each, in VASP, from a semilocal warm-up, 4 runs (189 to 190 atoms): 150 to 517 s each on 16 vCPUs (AMD EPYC).", "PBEsol single point without a core hole, in VASP, from a semilocal warm-up (190 atoms): 63 s on 16 vCPUs (Intel Xeon)."]}